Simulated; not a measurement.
{"material": "amorphous Y₀.₇Lu₀.₃O₁.₅ on GaN", "family": "amorphous insulators on GaN and silicon carbide", "design": {"channel": "GaN", "host": "Y", "guest": "Lu", "share": 0.3, "nitrogen": 0}, "what": "one periodic stack of amorphous Y₀.₇Lu₀.₃O₁.₅ and GaN(0001), with two interfaces", "formula": "Ga120Lu12Y28H18N120O69", "method": "Quenched from the melt with the learned potential PET-MAD, and partly relaxed in r²SCAN with the channel's inner planes held. The barriers use this stack's line-up, HSE06 edges for the channel, and dielectric-dependent PBE0 edges for the vibrating glass. The channel is two mirrored halves, whose backs are capped with hydrogen and face each other across a gap.", "check_against_measurements": {"summary": "Barriers for holes were compared with 18 photoemission values from three groups, mostly of simple oxides on GaN. A change of insulator within one group's values was 0.63 eV off, against 1.03 eV for predicting no change, but among the metal oxides alone it was hardly better than predicting no change. Barriers for electrons failed the same check (1.6 eV off, no better than no change), and oxynitrides, the interface's own dipole and the other properties are unchecked.", "properties": {"barrier for holes": {"bar": "missed, with an error in a change of 0.63 eV, where 0.5 was allowed and predicting no change gives 1.03", "least_change_taken_as_resolved": "0.65 eV"}}, "failed": {"barrier for electrons": "an error in a change of 1.63 eV, against a bar of 0.50 and 1.60 for predicting no change"}}, "known_limit": "Against 12 measured cases on GaN and SiC, ten of this method's conduction edges were within about 0.8 eV, as often high as low. MgO's was about 3 eV too low, and that of an oxide of Al and Ti 1.5 eV too high. So a change in the barrier for electrons between insulators was no better than predicting none.", "caveats": ["By our own rule, a cell is partly crystallised if its cations' strongest Bragg peak is over half a perfect crystal's. Glassy ones have 0.15 to 0.4 of it, and some lie between.", "The hybrid's gaps of these glasses can miss those of real films by about 2 eV either way. Silica's is 9.9 eV against a measured 8.9 (Afanas'ev and Stesmans, 2000), and MgO's barriers on GaN are 2.3 eV for holes and 0.1 for electrons, against a measured 1.2 and 2.8 (Supardan and colleagues, 2019)."], "quench_ps": 13.8, "partly_crystallised": false, "strongest_bragg_peak_of_the_cations": 0.264, "barriers_ev": {"electrons": 1.099, "holes": 1.357}, "r2scan_gap_at_one_k_point_ev": 2.409, "largest_force_left_ev_angstrom": 0.412, "structure_from_learned_potential": {"lattice_angstrom": [[9.567, 5.524, 0.0], [-9.567, 5.524, 0.0], [0.0, 0.0, 45.521]], "sites_fractional": [["Ga", 0.0006, 0.4954, 0.6155], ["Ga", 0.1782, 0.8352, 0.6169], ["Ga", 0.0049, 0.9907, 0.6184], ["Ga", 0.1716, 0.333, 0.6178], ["Ga", 0.3378, 0.6659, 0.6076], ["Ga", 0.3361, 0.1638, 0.616], ["Ga", 0.5065, 0.4984, 0.6162], ["Ga", 0.6727, 0.8261, 0.6165], ["Ga", 0.5087, 0.999, 0.6165], ["Ga", 0.6644, 0.3286, 0.6168], ["Ga", 0.8404, 0.6623, 0.6171], ["Ga", 0.8339, 0.1599, 0.6171], ["N", 0.1691, 0.6639, 0.6018], ["N", 0.3418, 0.9995, 0.6019], ["N", 0.167, 0.1641, 0.6033], ["N", 0.3367, 0.4975, 0.6021], ["N", 0.5068, 0.8309, 0.6015], ["N", 0.5004, 0.3311, 0.6016], ["N", 0.6733, 0.6622, 0.6018], ["N", 0.8385, 0.9954, 0.6033], ["N", 0.6719, 0.1644, 0.6019], ["N", 0.8347, 0.4952, 0.602], ["N", 0.0078, 0.8293, 0.6025], ["N", 0.003, 0.328, 0.6028], ["Ga", 0.1648, 0.6666, 0.5584], ["Ga", 0.3345, 0.0002, 0.5594], ["Ga", 0.1662, 0.1658, 0.5601], ["Ga", 0.3335, 0.4971, 0.5584], ["Ga", 0.5032, 0.8356, 0.5583], ["Ga", 0.5003, 0.3326, 0.5593], ["Ga", 0.6679, 0.666, 0.5594], ["Ga", 0.8348, 0.9999, 0.5601], ["Ga", 0.6678, 0.1671, 0.5595], ["Ga", 0.8327, 0.4994, 0.5595], ["Ga", 0.0005, 0.8331, 0.5598], ["Ga", 0.0, 0.3319, 0.5598], ["N", 0.0, 0.5, 0.5452], ["N", 0.1667, 0.8333, 0.5452], ["N", 0.0, 0.0, 0.5452], ["N", 0.1667, 0.3333, 0.5452], ["N", 0.3333, 0.6667, 0.5452], ["N", 0.3333, 0.1667, 0.5452], ["N", 0.5, 0.5, 0.5452], ["N", 0.6667, 0.8333, 0.5452], ["N", 0.5, 0.0, 0.5452], ["N", 0.6667, 0.3333, 0.5452], ["N", 0.8333, 0.6667, 0.5452], ["N", 0.8333, 0.1667, 0.5452], ["Ga", 0.0, 0.5, 0.5023], ["Ga", 0.1667, 0.8333, 0.5023], ["Ga", 0.0, 0.0, 0.5023], ["Ga", 0.1667, 0.3333, 0.5023], ["Ga", 0.3333, 0.6667, 0.5023], ["Ga", 0.3333, 0.1667, 0.5023], ["Ga", 0.5, 0.5, 0.5023], ["Ga", 0.6667, 0.8333, 0.5023], ["Ga", 0.5, 0.0, 0.5023], ["Ga", 0.6667, 0.3333, 0.5023], ["Ga", 0.8333, 0.6667, 0.5023], ["Ga", 0.8333, 0.1667, 0.5023], ["N", 0.1667, 0.6667, 0.4882], ["N", 0.3333, 1.0, 0.4882], ["N", 0.1667, 0.1667, 0.4882], ["N", 0.3333, 0.5, 0.4882], ["N", 0.5, 0.8333, 0.4882], ["N", 0.5, 0.3333, 0.4882], ["N", 0.6667, 0.6667, 0.4882], ["N", 0.8333, 1.0, 0.4882], ["N", 0.6667, 0.1667, 0.4882], ["N", 0.8333, 0.5, 0.4882], ["N", 0.0, 0.8333, 0.4882], ["N", 1.0, 0.3333, 0.4882], ["Ga", 0.1667, 0.6667, 0.4452], ["Ga", 0.3333, 1.0, 0.4452], ["Ga", 0.1667, 0.1667, 0.4452], ["Ga", 0.3333, 0.5, 0.4452], ["Ga", 0.5, 0.8333, 0.4452], ["Ga", 0.5, 0.3333, 0.4452], ["Ga", 0.6667, 0.6667, 0.4452], ["Ga", 0.8333, 1.0, 0.4452], ["Ga", 0.6667, 0.1667, 0.4452], ["Ga", 0.8333, 0.5, 0.4452], ["Ga", 0.0, 0.8333, 0.4452], ["Ga", 1.0, 0.3333, 0.4452], ["N", 0.0, 0.5, 0.4311], ["N", 0.1667, 0.8333, 0.4311], ["N", 0.0, 0.0, 0.4311], ["N", 0.1667, 0.3333, 0.4311], ["N", 0.3333, 0.6667, 0.4311], ["N", 0.3333, 0.1667, 0.4311], ["N", 0.5, 0.5, 0.4311], ["N", 0.6667, 0.8333, 0.4311], ["N", 0.5, 0.0, 0.4311], ["N", 0.6667, 0.3333, 0.4311], ["N", 0.8333, 0.6667, 0.4311], ["N", 0.8333, 0.1667, 0.4311], ["Ga", 0.0, 0.5, 0.3881], ["Ga", 0.1667, 0.8333, 0.3881], ["Ga", 0.0, 0.0, 0.3881], ["Ga", 0.1667, 0.3333, 0.3881], ["Ga", 0.3333, 0.6667, 0.3881], ["Ga", 0.3333, 0.1667, 0.3881], ["Ga", 0.5, 0.5, 0.3881], ["Ga", 0.6667, 0.8333, 0.3881], ["Ga", 0.5, 0.0, 0.3881], ["Ga", 0.6667, 0.3333, 0.3881], ["Ga", 0.8333, 0.6667, 0.3881], ["Ga", 0.8333, 0.1667, 0.3881], ["N", 0.1667, 0.6667, 0.3741], ["N", 0.3333, 1.0, 0.3741], ["N", 0.1667, 0.1667, 0.3741], ["N", 0.3333, 0.5, 0.3741], ["N", 0.5, 0.8333, 0.3741], ["N", 0.5, 0.3333, 0.3741], ["N", 0.6667, 0.6667, 0.3741], ["N", 0.8333, 1.0, 0.3741], ["N", 0.6667, 0.1667, 0.3741], ["N", 0.8333, 0.5, 0.3741], ["N", 0.0, 0.8333, 0.3741], ["N", 1.0, 0.3333, 0.3741], ["H", 0.3333, 1.0, 0.3517], ["H", 0.1667, 0.1667, 0.3517], ["H", 0.3333, 0.5, 0.3517], ["H", 0.5, 0.8333, 0.3517], ["H", 0.6667, 0.6667, 0.3517], ["H", 0.6667, 0.1667, 0.3517], ["H", 0.8333, 0.5, 0.3517], ["H", 0.0, 0.8333, 0.3517], ["H", 1.0, 0.3333, 0.3517], ["Ga", 0.0091, 0.507, 0.9998], ["Ga", 0.1631, 0.8412, 0.999], ["Ga", 0.9986, 0.0044, 0.0005], ["Ga", 0.1598, 0.3303, 0.9987], ["Ga", 0.3344, 0.6811, 0.0019], ["Ga", 0.337, 0.1731, 0.0022], ["Ga", 0.4912, 0.5102, 0.9993], ["Ga", 0.6718, 0.8339, 0.0025], ["Ga", 0.4973, 0.0072, 0.9983], ["Ga", 0.6702, 0.3451, 0.0006], ["Ga", 0.8338, 0.6688, 0.9997], ["Ga", 0.8249, 0.1659, 0.0006], ["N", 0.1672, 0.6778, 0.0149], ["N", 0.3326, 0.0032, 0.0143], ["N", 0.1671, 0.1704, 0.0143], ["N", 0.3232, 0.504, 0.0137], ["N", 0.5068, 0.8441, 0.0142], ["N", 0.5019, 0.3456, 0.0138], ["N", 0.6643, 0.6636, 0.0147], ["N", 0.8338, 0.0048, 0.0151], ["N", 0.6616, 0.1727, 0.0139], ["N", 0.84, 0.5054, 0.0141], ["N", 0.9973, 0.8378, 0.0143], ["N", 0.9955, 0.3326, 0.0135], ["Ga", 0.1663, 0.6682, 0.0573], ["Ga", 0.3333, 0.9995, 0.0569], ["Ga", 0.1665, 0.1672, 0.0571], ["Ga", 0.3317, 0.4998, 0.0568], ["Ga", 0.5012, 0.8354, 0.0571], ["Ga", 0.5009, 0.3356, 0.0569], ["Ga", 0.6664, 0.6653, 0.0573], ["Ga", 0.834, 0.0009, 0.0575], ["Ga", 0.6655, 0.167, 0.0568], ["Ga", 0.8347, 0.5009, 0.0568], ["Ga", 1.0, 0.8337, 0.0569], ["Ga", 0.9997, 0.3334, 0.0566], ["N", 0.0, 0.5, 0.0711], ["N", 0.1667, 0.8333, 0.0711], ["N", 0.0, 0.0, 0.0711], ["N", 0.1667, 0.3333, 0.0711], ["N", 0.3333, 0.6667, 0.0711], ["N", 0.3333, 0.1667, 0.0711], ["N", 0.5, 0.5, 0.0711], ["N", 0.6667, 0.8333, 0.0711], ["N", 0.5, 0.0, 0.0711], ["N", 0.6667, 0.3333, 0.0711], ["N", 0.8333, 0.6667, 0.0711], ["N", 0.8333, 0.1667, 0.0711], ["Ga", 0.0, 0.5, 0.1141], ["Ga", 0.1667, 0.8333, 0.1141], ["Ga", 0.0, 0.0, 0.1141], ["Ga", 0.1667, 0.3333, 0.1141], ["Ga", 0.3333, 0.6667, 0.1141], ["Ga", 0.3333, 0.1667, 0.1141], ["Ga", 0.5, 0.5, 0.1141], ["Ga", 0.6667, 0.8333, 0.1141], ["Ga", 0.5, 0.0, 0.1141], ["Ga", 0.6667, 0.3333, 0.1141], ["Ga", 0.8333, 0.6667, 0.1141], ["Ga", 0.8333, 0.1667, 0.1141], ["N", 0.1667, 0.6667, 0.1282], ["N", 0.3333, 1.0, 0.1282], ["N", 0.1667, 0.1667, 0.1282], ["N", 0.3333, 0.5, 0.1282], ["N", 0.5, 0.8333, 0.1282], ["N", 0.5, 0.3333, 0.1282], ["N", 0.6667, 0.6667, 0.1282], ["N", 0.8333, 1.0, 0.1282], ["N", 0.6667, 0.1667, 0.1282], ["N", 0.8333, 0.5, 0.1282], ["N", 0.0, 0.8333, 0.1282], ["N", 1.0, 0.3333, 0.1282], ["Ga", 0.1667, 0.6667, 0.1712], ["Ga", 0.3333, 1.0, 0.1712], ["Ga", 0.1667, 0.1667, 0.1712], ["Ga", 0.3333, 0.5, 0.1712], ["Ga", 0.5, 0.8333, 0.1712], ["Ga", 0.5, 0.3333, 0.1712], ["Ga", 0.6667, 0.6667, 0.1712], ["Ga", 0.8333, 1.0, 0.1712], ["Ga", 0.6667, 0.1667, 0.1712], ["Ga", 0.8333, 0.5, 0.1712], ["Ga", 0.0, 0.8333, 0.1712], ["Ga", 1.0, 0.3333, 0.1712], ["N", 0.0, 0.5, 0.1852], ["N", 0.1667, 0.8333, 0.1852], ["N", 0.0, 0.0, 0.1852], ["N", 0.1667, 0.3333, 0.1852], ["N", 0.3333, 0.6667, 0.1852], ["N", 0.3333, 0.1667, 0.1852], ["N", 0.5, 0.5, 0.1852], ["N", 0.6667, 0.8333, 0.1852], ["N", 0.5, 0.0, 0.1852], ["N", 0.6667, 0.3333, 0.1852], ["N", 0.8333, 0.6667, 0.1852], ["N", 0.8333, 0.1667, 0.1852], ["Ga", 0.0, 0.5, 0.2282], ["Ga", 0.1667, 0.8333, 0.2282], ["Ga", 0.0, 0.0, 0.2282], ["Ga", 0.1667, 0.3333, 0.2282], ["Ga", 0.3333, 0.6667, 0.2282], ["Ga", 0.3333, 0.1667, 0.2282], ["Ga", 0.5, 0.5, 0.2282], ["Ga", 0.6667, 0.8333, 0.2282], ["Ga", 0.5, 0.0, 0.2282], ["Ga", 0.6667, 0.3333, 0.2282], ["Ga", 0.8333, 0.6667, 0.2282], ["Ga", 0.8333, 0.1667, 0.2282], ["N", 0.1667, 0.6667, 0.2423], ["N", 0.3333, 1.0, 0.2423], ["N", 0.1667, 0.1667, 0.2423], ["N", 0.3333, 0.5, 0.2423], ["N", 0.5, 0.8333, 0.2423], ["N", 0.5, 0.3333, 0.2423], ["N", 0.6667, 0.6667, 0.2423], ["N", 0.8333, 1.0, 0.2423], ["N", 0.6667, 0.1667, 0.2423], ["N", 0.8333, 0.5, 0.2423], ["N", 0.0, 0.8333, 0.2423], ["N", 1.0, 0.3333, 0.2423], ["H", 0.3333, 1.0, 0.2647], ["H", 0.1667, 0.1667, 0.2647], ["H", 0.3333, 0.5, 0.2647], ["H", 0.5, 0.8333, 0.2647], ["H", 0.6667, 0.6667, 0.2647], ["H", 0.6667, 0.1667, 0.2647], ["H", 0.8333, 0.5, 0.2647], ["H", 0.0, 0.8333, 0.2647], ["H", 1.0, 0.3333, 0.2647], ["Lu", 0.1976, 0.5487, 0.7963], ["Y", 0.2528, 0.1085, 0.7439], ["O", 0.763, 0.4638, 0.7786], ["Y", 0.4055, 0.6499, 0.8667], ["O", 0.4941, 0.0131, 0.9567], ["Lu", 0.5991, 0.9924, 0.7606], ["O", 0.5586, 0.0656, 0.8948], ["O", 0.1652, 0.8744, 0.9586], ["O", 0.1069, 0.8312, 0.8299], ["Y", 0.3875, 0.0225, 0.6825], ["O", 0.1393, 0.3149, 0.9573], ["O", 0.8551, 0.6916, 0.9002], ["Y", 0.7103, 0.0349, 0.8656], ["O", 0.8515, 0.6727, 0.9597], ["O", 0.7749, 0.3993, 0.7165], ["O", 0.2104, 0.8394, 0.6566], ["O", 0.3293, 0.2422, 0.9043], ["O", 0.8241, 0.1364, 0.7735], ["O", 0.9627, 0.2324, 0.8657], ["O", 0.8644, 0.0368, 0.7164], ["O", 0.2985, 0.6028, 0.7292], ["Y", 0.3738, 0.3269, 0.6847], ["O", 0.6536, 0.3134, 0.6561], ["O", 0.054, 0.5299, 0.9603], ["Y", 0.8336, 0.8645, 0.747], ["O", 0.6876, 0.8129, 0.9629], ["Y", 0.6615, 0.7729, 0.8167], ["O", 0.1861, 0.1703, 0.8341], ["O", 0.6196, 0.3574, 0.9013], ["O", 0.5266, 0.983, 0.656], ["Lu", 0.2671, 0.778, 0.7383], ["Y", 0.6721, 0.2104, 0.9306], ["Y", 0.016, 0.15, 0.6803], ["O", 0.7307, 0.1914, 0.8335], ["Y", 0.4392, 0.1581, 0.875], ["O", 0.4491, 0.5165, 0.9586], ["Y", 0.4851, 0.6229, 0.7472], ["O", 0.4298, 0.1966, 0.7125], ["O", 0.0855, 0.6475, 0.7081], ["Lu", 0.9193, 0.5726, 0.7389], ["O", 0.5292, 0.3591, 0.8406], ["Lu", 0.826, 0.3358, 0.6778], ["O", 0.3494, 0.7207, 0.9623], ["Lu", 0.3453, 0.866, 0.823], ["O", 0.5965, 0.6413, 0.8578], ["O", 0.3837, 0.8376, 0.7793], ["Lu", 0.0469, 0.777, 0.8757], ["O", 0.9981, 0.0166, 0.9599], ["Lu", 0.0377, 0.7999, 0.6832], ["O", 0.561, 0.1532, 0.7676], ["Y", 0.3517, 0.351, 0.8099], ["O", 0.3571, 0.1905, 0.9623], ["Y", 0.95, 0.1762, 0.9304], ["O", 0.6417, 0.7691, 0.7155], ["O", 0.0913, 0.6427, 0.7717], ["O", 0.5285, 0.4838, 0.7198], ["O", 0.6718, 0.8052, 0.6561], ["Lu", 0.9082, 0.5463, 0.9337], ["Y", 0.4929, 0.3708, 0.9379], ["Y", 0.6074, 0.2536, 0.8092], ["Y", 0.0123, 0.2206, 0.7475], ["O", 0.4257, 0.0753, 0.8318], ["O", 0.8565, 0.6631, 0.6573], ["Lu", 0.1899, 0.06, 0.9346], ["Y", 0.5756, 0.8831, 0.9387], ["O", 0.2386, 0.6478, 0.8399], ["Y", 0.1537, 0.2263, 0.8764], ["O", 0.0057, 0.487, 0.6554], ["O", 0.9988, 0.4416, 0.8195], ["O", 0.8488, 0.7618, 0.7968], ["Y", 0.68, 0.6405, 0.6843], ["O", 0.2219, 0.4514, 0.8892], ["O", 0.0324, 0.0474, 0.9044], ["O", 0.843, 0.9831, 0.8305], ["O", 0.8863, 0.345, 0.913], ["O", 0.0009, 0.3344, 0.708], ["O", 0.0448, 0.0319, 0.7667], ["O", 0.8753, 0.7233, 0.7204], ["Y", 0.259, 0.5238, 0.9383], ["O", 0.5301, 0.8547, 0.8414], ["Y", 0.935, 0.6124, 0.808], ["O", 0.6417, 0.8204, 0.7714], ["Y", 0.5916, 0.3383, 0.7425], ["O", 0.8319, 0.15, 0.6589], ["O", 0.2101, 0.9239, 0.7182], ["Y", 0.2802, 0.8265, 0.9277], ["O", 0.7867, 0.1357, 0.9605], ["O", 0.4126, 0.7357, 0.9084], ["O", 0.7585, 0.9728, 0.9098], ["O", 0.3325, 0.1558, 0.6559], ["Lu", 0.9203, 0.2191, 0.8154], ["Y", 0.6583, 0.9422, 0.6869], ["O", 0.1817, 0.2193, 0.7161], ["Y", 0.0243, 0.9678, 0.813], ["O", 0.4174, 0.5694, 0.7978], ["Y", 0.0207, 0.4556, 0.8697], ["O", 0.0958, 0.6505, 0.903], ["O", 0.4056, 0.2768, 0.7741], ["O", 0.6818, 0.3722, 0.9597], ["O", 0.2374, 0.9531, 0.8966], ["O", 0.0134, 0.9736, 0.6592], ["O", 0.4897, 0.9335, 0.7186], ["Lu", 0.6896, 0.5217, 0.8697], ["O", 0.8911, 0.5651, 0.8547], ["Y", 0.1619, 0.5147, 0.6886], ["Y", 0.8485, 0.8388, 0.9319], ["O", 0.1895, 0.3487, 0.6591], ["O", 0.5037, 0.501, 0.6561], ["O", 0.1354, 0.3339, 0.7882]]}, "structure_after_r2scan": {"lattice_angstrom": [[9.567, 5.524, 0.0], [-9.567, 5.524, 0.0], [0.0, 0.0, 45.521]], "sites_fractional": [["Ga", 0.9982, 0.4929, 0.6157], ["Ga", 0.1747, 0.8324, 0.6169], ["Ga", 0.0028, 0.9886, 0.6182], ["Ga", 0.1688, 0.331, 0.6178], ["Ga", 0.3364, 0.6647, 0.608], ["Ga", 0.334, 0.1619, 0.6159], ["Ga", 0.5032, 0.4963, 0.6162], ["Ga", 0.6704, 0.8244, 0.6168], ["Ga", 0.5061, 0.997, 0.6168], ["Ga", 0.6616, 0.3267, 0.6167], ["Ga", 0.8371, 0.6597, 0.6171], ["Ga", 0.831, 0.1578, 0.6169], ["N", 0.1669, 0.6618, 0.602], ["N", 0.3392, 0.9971, 0.602], ["N", 0.165, 0.1623, 0.6032], ["N", 0.3341, 0.4957, 0.6021], ["N", 0.5053, 0.8299, 0.6016], ["N", 0.498, 0.3294, 0.6015], ["N", 0.6706, 0.6605, 0.6019], ["N", 0.8366, 0.9935, 0.6033], ["N", 0.6693, 0.1623, 0.6019], ["N", 0.8327, 0.4931, 0.602], ["N", 0.0051, 0.8268, 0.6025], ["N", 0.0005, 0.3259, 0.6028], ["Ga", 0.1645, 0.6664, 0.5586], ["Ga", 0.3344, 0.0001, 0.5595], ["Ga", 0.1659, 0.1657, 0.5601], ["Ga", 0.3333, 0.497, 0.5586], ["Ga", 0.503, 0.8356, 0.5585], ["Ga", 0.5, 0.3326, 0.5593], ["Ga", 0.6677, 0.6659, 0.5595], ["Ga", 0.8345, 0.9997, 0.5601], ["Ga", 0.6674, 0.1668, 0.5595], ["Ga", 0.8324, 0.4992, 0.5596], ["Ga", 0.0002, 0.8327, 0.5598], ["Ga", 0.9998, 0.3317, 0.5599], ["N", 0.0, 0.5, 0.5452], ["N", 0.1667, 0.8333, 0.5452], ["N", 0.0, 0.0, 0.5452], ["N", 0.1667, 0.3333, 0.5452], ["N", 0.3333, 0.6667, 0.5452], ["N", 0.3333, 0.1667, 0.5452], ["N", 0.5, 0.5, 0.5452], ["N", 0.6667, 0.8333, 0.5452], ["N", 0.5, 0.0, 0.5452], ["N", 0.6667, 0.3333, 0.5452], ["N", 0.8333, 0.6667, 0.5452], ["N", 0.8333, 0.1667, 0.5452], ["Ga", 0.0, 0.5, 0.5023], ["Ga", 0.1667, 0.8333, 0.5023], ["Ga", 0.0, 0.0, 0.5023], ["Ga", 0.1667, 0.3333, 0.5023], ["Ga", 0.3333, 0.6667, 0.5023], ["Ga", 0.3333, 0.1667, 0.5023], ["Ga", 0.5, 0.5, 0.5023], ["Ga", 0.6667, 0.8333, 0.5023], ["Ga", 0.5, 0.0, 0.5023], ["Ga", 0.6667, 0.3333, 0.5023], ["Ga", 0.8333, 0.6667, 0.5023], ["Ga", 0.8333, 0.1667, 0.5023], ["N", 0.1667, 0.6667, 0.4882], ["N", 0.3333, 1.0, 0.4882], ["N", 0.1667, 0.1667, 0.4882], ["N", 0.3333, 0.5, 0.4882], ["N", 0.5, 0.8333, 0.4882], ["N", 0.5, 0.3333, 0.4882], ["N", 0.6667, 0.6667, 0.4882], ["N", 0.8333, 1.0, 0.4882], ["N", 0.6667, 0.1667, 0.4882], ["N", 0.8333, 0.5, 0.4882], ["N", 0.0, 0.8333, 0.4882], ["N", 1.0, 0.3333, 0.4882], ["Ga", 0.1667, 0.6667, 0.4452], ["Ga", 0.3333, 1.0, 0.4452], ["Ga", 0.1667, 0.1667, 0.4452], ["Ga", 0.3333, 0.5, 0.4452], ["Ga", 0.5, 0.8333, 0.4452], ["Ga", 0.5, 0.3333, 0.4452], ["Ga", 0.6667, 0.6667, 0.4452], ["Ga", 0.8333, 1.0, 0.4452], ["Ga", 0.6667, 0.1667, 0.4452], ["Ga", 0.8333, 0.5, 0.4452], ["Ga", 0.0, 0.8333, 0.4452], ["Ga", 1.0, 0.3333, 0.4452], ["N", 0.0, 0.5, 0.4311], ["N", 0.1667, 0.8333, 0.4311], ["N", 0.0, 0.0, 0.4311], ["N", 0.1667, 0.3333, 0.4311], ["N", 0.3333, 0.6667, 0.4311], ["N", 0.3333, 0.1667, 0.4311], ["N", 0.5, 0.5, 0.4311], ["N", 0.6667, 0.8333, 0.4311], ["N", 0.5, 0.0, 0.4311], ["N", 0.6667, 0.3333, 0.4311], ["N", 0.8333, 0.6667, 0.4311], ["N", 0.8333, 0.1667, 0.4311], ["Ga", 0.0, 0.5, 0.3881], ["Ga", 0.1667, 0.8333, 0.3881], ["Ga", 0.0, 0.0, 0.3881], ["Ga", 0.1667, 0.3333, 0.3881], ["Ga", 0.3333, 0.6667, 0.3881], ["Ga", 0.3333, 0.1667, 0.3881], ["Ga", 0.5, 0.5, 0.3881], ["Ga", 0.6667, 0.8333, 0.3881], ["Ga", 0.5, 0.0, 0.3881], ["Ga", 0.6667, 0.3333, 0.3881], ["Ga", 0.8333, 0.6667, 0.3881], ["Ga", 0.8333, 0.1667, 0.3881], ["N", 0.1667, 0.6667, 0.3741], ["N", 0.3333, 1.0, 0.3741], ["N", 0.1667, 0.1667, 0.3741], ["N", 0.3333, 0.5, 0.3741], ["N", 0.5, 0.8333, 0.3741], ["N", 0.5, 0.3333, 0.3741], ["N", 0.6667, 0.6667, 0.3741], ["N", 0.8333, 1.0, 0.3741], ["N", 0.6667, 0.1667, 0.3741], ["N", 0.8333, 0.5, 0.3741], ["N", 0.0, 0.8333, 0.3741], ["N", 1.0, 0.3333, 0.3741], ["H", 0.3333, 1.0, 0.3517], ["H", 0.1667, 0.1667, 0.3517], ["H", 0.3333, 0.5, 0.3517], ["H", 0.5, 0.8333, 0.3517], ["H", 0.6667, 0.6667, 0.3517], ["H", 0.6667, 0.1667, 0.3517], ["H", 0.8333, 0.5, 0.3517], ["H", 0.0, 0.8333, 0.3517], ["H", 1.0, 0.3333, 0.3517], ["Ga", 0.0058, 0.5106, 0.998], ["Ga", 0.1631, 0.8416, 0.0008], ["Ga", 0.9968, 0.0054, 0.9988], ["Ga", 0.1595, 0.3331, 0.9995], ["Ga", 0.3332, 0.6774, 0.0015], ["Ga", 0.3327, 0.1691, 0.0024], ["Ga", 0.4948, 0.509, 0.9994], ["Ga", 0.6669, 0.8353, 0.0009], ["Ga", 0.4987, 0.0063, 0.9995], ["Ga", 0.6689, 0.3429, 0.0008], ["Ga", 0.8328, 0.6712, 0.9993], ["Ga", 0.827, 0.1707, 0.0018], ["N", 0.1663, 0.6756, 0.0147], ["N", 0.3335, 0.0033, 0.015], ["N", 0.1641, 0.17, 0.0139], ["N", 0.3269, 0.5035, 0.0136], ["N", 0.5026, 0.8411, 0.0145], ["N", 0.4999, 0.3426, 0.0135], ["N", 0.6641, 0.6674, 0.0142], ["N", 0.8323, 0.0052, 0.0143], ["N", 0.6619, 0.1733, 0.0148], ["N", 0.8376, 0.5068, 0.0137], ["N", 0.9958, 0.8396, 0.0142], ["N", 0.9973, 0.3401, 0.0136], ["Ga", 0.1661, 0.6676, 0.0571], ["Ga", 0.3335, 0.9998, 0.0574], ["Ga", 0.1655, 0.1669, 0.0568], ["Ga", 0.3322, 0.5, 0.0567], ["Ga", 0.5007, 0.8348, 0.0571], ["Ga", 0.5006, 0.3352, 0.0568], ["Ga", 0.6665, 0.6662, 0.0569], ["Ga", 0.8336, 0.0003, 0.057], ["Ga", 0.6654, 0.1671, 0.0572], ["Ga", 0.8349, 0.5014, 0.0565], ["Ga", 0.9993, 0.8342, 0.0568], ["Ga", 0.0002, 0.3349, 0.0566], ["N", 0.0, 0.5, 0.0711], ["N", 0.1667, 0.8333, 0.0711], ["N", 0.0, 0.0, 0.0711], ["N", 0.1667, 0.3333, 0.0711], ["N", 0.3333, 0.6667, 0.0711], ["N", 0.3333, 0.1667, 0.0711], ["N", 0.5, 0.5, 0.0711], ["N", 0.6667, 0.8333, 0.0711], ["N", 0.5, 0.0, 0.0711], ["N", 0.6667, 0.3333, 0.0711], ["N", 0.8333, 0.6667, 0.0711], ["N", 0.8333, 0.1667, 0.0711], ["Ga", 0.0, 0.5, 0.1141], ["Ga", 0.1667, 0.8333, 0.1141], ["Ga", 0.0, 0.0, 0.1141], ["Ga", 0.1667, 0.3333, 0.1141], ["Ga", 0.3333, 0.6667, 0.1141], ["Ga", 0.3333, 0.1667, 0.1141], ["Ga", 0.5, 0.5, 0.1141], ["Ga", 0.6667, 0.8333, 0.1141], ["Ga", 0.5, 0.0, 0.1141], ["Ga", 0.6667, 0.3333, 0.1141], ["Ga", 0.8333, 0.6667, 0.1141], ["Ga", 0.8333, 0.1667, 0.1141], ["N", 0.1667, 0.6667, 0.1282], ["N", 0.3333, 1.0, 0.1282], ["N", 0.1667, 0.1667, 0.1282], ["N", 0.3333, 0.5, 0.1282], ["N", 0.5, 0.8333, 0.1282], ["N", 0.5, 0.3333, 0.1282], ["N", 0.6667, 0.6667, 0.1282], ["N", 0.8333, 1.0, 0.1282], ["N", 0.6667, 0.1667, 0.1282], ["N", 0.8333, 0.5, 0.1282], ["N", 0.0, 0.8333, 0.1282], ["N", 1.0, 0.3333, 0.1282], ["Ga", 0.1667, 0.6667, 0.1712], ["Ga", 0.3333, 1.0, 0.1712], ["Ga", 0.1667, 0.1667, 0.1712], ["Ga", 0.3333, 0.5, 0.1712], ["Ga", 0.5, 0.8333, 0.1712], ["Ga", 0.5, 0.3333, 0.1712], ["Ga", 0.6667, 0.6667, 0.1712], ["Ga", 0.8333, 1.0, 0.1712], ["Ga", 0.6667, 0.1667, 0.1712], ["Ga", 0.8333, 0.5, 0.1712], ["Ga", 0.0, 0.8333, 0.1712], ["Ga", 1.0, 0.3333, 0.1712], ["N", 0.0, 0.5, 0.1852], ["N", 0.1667, 0.8333, 0.1852], ["N", 0.0, 0.0, 0.1852], ["N", 0.1667, 0.3333, 0.1852], ["N", 0.3333, 0.6667, 0.1852], ["N", 0.3333, 0.1667, 0.1852], ["N", 0.5, 0.5, 0.1852], ["N", 0.6667, 0.8333, 0.1852], ["N", 0.5, 0.0, 0.1852], ["N", 0.6667, 0.3333, 0.1852], ["N", 0.8333, 0.6667, 0.1852], ["N", 0.8333, 0.1667, 0.1852], ["Ga", 0.0, 0.5, 0.2282], ["Ga", 0.1667, 0.8333, 0.2282], ["Ga", 0.0, 0.0, 0.2282], ["Ga", 0.1667, 0.3333, 0.2282], ["Ga", 0.3333, 0.6667, 0.2282], ["Ga", 0.3333, 0.1667, 0.2282], ["Ga", 0.5, 0.5, 0.2282], ["Ga", 0.6667, 0.8333, 0.2282], ["Ga", 0.5, 0.0, 0.2282], ["Ga", 0.6667, 0.3333, 0.2282], ["Ga", 0.8333, 0.6667, 0.2282], ["Ga", 0.8333, 0.1667, 0.2282], ["N", 0.1667, 0.6667, 0.2423], ["N", 0.3333, 1.0, 0.2423], ["N", 0.1667, 0.1667, 0.2423], ["N", 0.3333, 0.5, 0.2423], ["N", 0.5, 0.8333, 0.2423], ["N", 0.5, 0.3333, 0.2423], ["N", 0.6667, 0.6667, 0.2423], ["N", 0.8333, 1.0, 0.2423], ["N", 0.6667, 0.1667, 0.2423], ["N", 0.8333, 0.5, 0.2423], ["N", 0.0, 0.8333, 0.2423], ["N", 1.0, 0.3333, 0.2423], ["H", 0.3333, 1.0, 0.2647], ["H", 0.1667, 0.1667, 0.2647], ["H", 0.3333, 0.5, 0.2647], ["H", 0.5, 0.8333, 0.2647], ["H", 0.6667, 0.6667, 0.2647], ["H", 0.6667, 0.1667, 0.2647], ["H", 0.8333, 0.5, 0.2647], ["H", 0.0, 0.8333, 0.2647], ["H", 1.0, 0.3333, 0.2647], ["Lu", 0.1749, 0.5341, 0.7949], ["Y", 0.2402, 0.1013, 0.744], ["O", 0.7477, 0.4568, 0.7782], ["Y", 0.379, 0.6308, 0.8641], ["O", 0.5037, 0.0125, 0.9588], ["Lu", 0.5778, 0.9802, 0.7614], ["O", 0.5475, 0.0516, 0.8954], ["O", 0.1627, 0.8684, 0.9608], ["O", 0.086, 0.822, 0.8311], ["Y", 0.3754, 0.0148, 0.6827], ["O", 0.1367, 0.3233, 0.9583], ["O", 0.8163, 0.6715, 0.9004], ["Y", 0.6987, 0.0288, 0.8656], ["O", 0.8374, 0.6739, 0.9592], ["O", 0.7639, 0.3883, 0.7168], ["O", 0.1996, 0.8338, 0.6568], ["O", 0.3086, 0.2193, 0.9044], ["O", 0.8066, 0.1181, 0.7731], ["O", 0.9472, 0.2192, 0.8652], ["O", 0.8535, 0.0261, 0.7156], ["O", 0.28, 0.5899, 0.7316], ["Y", 0.3642, 0.3206, 0.6846], ["O", 0.6469, 0.3102, 0.656], ["O", 0.0345, 0.5515, 0.9579], ["Y", 0.815, 0.855, 0.7473], ["O", 0.6658, 0.8177, 0.961], ["Y", 0.6429, 0.7638, 0.8169], ["O", 0.1663, 0.1559, 0.8331], ["O", 0.6079, 0.343, 0.9015], ["O", 0.5171, 0.9776, 0.6564], ["Lu", 0.251, 0.7699, 0.7388], ["Y", 0.665, 0.1964, 0.9309], ["Y", 0.0062, 0.1434, 0.68], ["O", 0.7158, 0.1838, 0.8338], ["Y", 0.4237, 0.1364, 0.8759], ["O", 0.46, 0.5066, 0.9579], ["Y", 0.4688, 0.6086, 0.7479], ["O", 0.4169, 0.1884, 0.7126], ["O", 0.0724, 0.6386, 0.7083], ["Lu", 0.9038, 0.5656, 0.7389], ["O", 0.5048, 0.3414, 0.8412], ["Lu", 0.8183, 0.3299, 0.6777], ["O", 0.3412, 0.6966, 0.9612], ["Lu", 0.3219, 0.8528, 0.8241], ["O", 0.571, 0.6251, 0.8568], ["O", 0.3646, 0.8334, 0.7802], ["Lu", 0.0198, 0.783, 0.8775], ["O", 0.9933, 0.0167, 0.9575], ["Lu", 0.0261, 0.7937, 0.6834], ["O", 0.5469, 0.1468, 0.768], ["Y", 0.333, 0.3394, 0.8105], ["O", 0.3392, 0.1699, 0.9624], ["Y", 0.9468, 0.1891, 0.9316], ["O", 0.6238, 0.7585, 0.7158], ["O", 0.0745, 0.6371, 0.7717], ["O", 0.5174, 0.4762, 0.7194], ["O", 0.6644, 0.802, 0.6563], ["Lu", 0.8631, 0.529, 0.9318], ["Y", 0.4785, 0.3446, 0.9382], ["Y", 0.5904, 0.2444, 0.8099], ["Y", 0.9968, 0.2085, 0.747], ["O", 0.4081, 0.063, 0.8321], ["O", 0.8462, 0.658, 0.6573], ["Lu", 0.1786, 0.0323, 0.9333], ["Y", 0.5443, 0.8719, 0.9343], ["O", 0.213, 0.6317, 0.8386], ["Y", 0.1272, 0.1954, 0.8757], ["O", 0.9996, 0.4818, 0.6557], ["O", 0.9764, 0.4293, 0.8184], ["O", 0.83, 0.7525, 0.7961], ["Y", 0.6685, 0.6348, 0.6843], ["O", 0.2046, 0.4273, 0.8886], ["O", 0.0145, 0.9849, 0.8985], ["O", 0.8252, 0.9729, 0.8302], ["O", 0.8717, 0.3342, 0.9117], ["O", 0.9895, 0.3243, 0.7076], ["O", 0.0301, 0.0211, 0.766], ["O", 0.8599, 0.7162, 0.7201], ["Y", 0.285, 0.5082, 0.9356], ["O", 0.5092, 0.8421, 0.8419], ["Y", 0.9173, 0.6042, 0.8082], ["O", 0.6201, 0.8066, 0.7716], ["Y", 0.5787, 0.3303, 0.7426], ["O", 0.823, 0.1449, 0.6585], ["O", 0.1967, 0.9163, 0.7182], ["Y", 0.2115, 0.7521, 0.9311], ["O", 0.8047, 0.1664, 0.9621], ["O", 0.3793, 0.7102, 0.9066], ["O", 0.7534, 0.9883, 0.9118], ["O", 0.3262, 0.1513, 0.6557], ["Lu", 0.9048, 0.2082, 0.8148], ["Y", 0.6476, 0.9353, 0.6875], ["O", 0.17, 0.2112, 0.7158], ["Y", 0.0051, 0.956, 0.8121], ["O", 0.3935, 0.5565, 0.7986], ["Y", 0.9958, 0.444, 0.8689], ["O", 0.0449, 0.6285, 0.9], ["O", 0.3915, 0.2746, 0.7738], ["O", 0.6723, 0.3611, 0.9596], ["O", 0.2286, 0.919, 0.899], ["O", 0.0077, 0.9688, 0.6588], ["O", 0.4737, 0.9219, 0.719], ["Lu", 0.664, 0.5065, 0.8696], ["O", 0.86, 0.5512, 0.8534], ["Y", 0.1523, 0.5067, 0.6896], ["Y", 0.828, 0.8356, 0.9308], ["O", 0.1819, 0.3444, 0.6592], ["O", 0.4943, 0.4957, 0.6561], ["O", 0.1138, 0.3192, 0.7878]]}, "definitions": "The barrier for holes is the channel's valence edge less the insulator's, and that for electrons is the insulator's conduction edge less the channel's. By our own rule, the glass's valence edge passes over one filled level for every 20 anions, which in oxides usually puts it 0.2 to 0.7 eV under the highest, and with nitrogen can put it further. Its conduction edge passes over up to as many empty levels that are spread over fewer than ten atoms.", "run_times": ["r²SCAN and HSE06 on the channel's crystal (4 atoms): 11 s on 16 vCPUs (Intel Xeon).", "melt, quench and vibrations of the glass with PET-MAD, 6 runs (100 atoms): 2,260 to 3,544 s each on 4 vCPUs (AMD EPYC).", "r²SCAN relaxation of the glass in the DFT code, 6 runs (100 atoms): 144 to 1,182 s each on 16 vCPUs (AMD EPYC, Intel Xeon).", "levels of the glass in the DFT code, once with HSE06 and twice with dielectric-dependent PBE0, 6 runs (100 atoms): 409 to 919 s each on 16 vCPUs (AMD EPYC, Intel Xeon).", "melt and quench of the insulator on the channel with PET-MAD, 10 runs (277 atoms): 638 to 1,367 s each on 16 vCPUs (AMD EPYC, Intel Xeon).", "r²SCAN relaxation of the stack in the DFT code, 10 runs (367 atoms): 310 to 1,149 s each on 16 vCPUs (AMD EPYC, Intel Xeon)."]}